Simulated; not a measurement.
{"formula": "ZnSe", "space_group": "Fm-3m", "property": "phonon spectrum", "method": {"name": "harmonic phonons by finite displacements in r²SCAN", "program": "Our DFT code for the forces and phonopy 4.13 for the interpolation, with our own scripts for the force constants and sums", "known_error": "In our tests of r²SCAN, 11 of 136 crystals with a measured structure had an imaginary mode, and in 7 crystals whose lowest mode was at 20i to 73i cm⁻¹, VASP's lay within 9 cm⁻¹ of it."}, "notes": ["The force constants are from frozen waves at 8 distinct wavevectors, on a superlattice that is at least 15 Å across.", "The electrons are smeared by 0.15 eV, which weakens any anomaly that comes from the Fermi surface.", "The zone's boundary is listed only where a wave doubles the cell.", "In a metal an imaginary mode can depend on the functional: in our test on a compound without moments, one of about 70i cm⁻¹ in r²SCAN was a real 75 in PBEsol.", "The k-points can move a metal's low modes far: in our tests a denser mesh raised one by half in one metal, and made a large imaginary one real in another.", "The dispersion's lines are in the reciprocal axes of the conventional cell, and run from Γ up to the wave that doubles the primitive cell. A point with * is interpolated, which is least sure for the lowest branches, and can make a real mode imaginary.", "A negative frequency is an imaginary one."], "caution": "Some of these results are doubtful; see the notes after them.", "values": {"has_imaginary_modes": true, "most_imaginary_frequency_cm-1": -78, "most_imaginary_at": "L", "highest_frequency_cm-1": 200, "optical_frequencies_at_gamma_cm-1": [53, 53, 53], "frequencies_at_zone_boundary_cm-1": {"L": [-78, -78, 104, 104, 180, 187], "X": [47, 47, 74, 117, 117, 167]}, "dispersion_cm-1": {"(ζ, 0, 0)": {"ζ = 0": [0, 0, 0, 53, 53, 53], "ζ = 1/4*": [37, 37, 71, 71, 73, 113], "ζ = 1/2": [45, 45, 95, 95, 117, 153], "ζ = 3/4*": [41, 41, 107, 111, 111, 160], "ζ = 1": [47, 47, 74, 117, 117, 167]}, "(ζ, ζ, 0)": {"ζ = 0": [0, 0, 0, 53, 53, 53], "ζ = 1/4*": [-33, 52, 66, 86, 98, 154], "ζ = 5/12*": [-69, 62, 94, 117, 135, 175], "ζ = 1/2": [-68, 61, 101, 131, 144, 169], "ζ = 3/4*": [65, 75, 92, 106, 153, 158], "ζ = 1": [47, 47, 74, 117, 117, 167]}, "(ζ, ζ, ζ)": {"ζ = 0": [0, 0, 0, 53, 53, 53], "ζ = 1/8*": [33, 33, 54, 54, 66, 120], "ζ = 1/4": [-17, -17, 74, 74, 118, 184], "ζ = 3/8*": [-65, -65, 95, 95, 155, 200], "ζ = 1/2": [-78, -78, 104, 104, 180, 187]}}, "density_of_states": {"bin_width_cm-1": 10, "percent_of_modes": [0, 1, 1, 1, 3, 6, 9, 9, 8, 10, 7, 6, 6, 5, 4, 3, 8, 5, 2, 1], "percent_imaginary": 6.8}, "mean_frequency_cm-1": null, "zero_point_energy_meV_per_atom": null, "vibrational_entropy_J_per_K_mol_atoms": null, "isochoric_heat_capacity_J_per_K_mol_atoms": null}, "measured": ["Measured on ZnSe (zinc blende, F-43m): highest zone-centre phonon 205 cm⁻¹ (powder, 300 K, Raman scattering).", "Measured on ZnSe (zincblende, F-43m): highest zone-centre phonon 207 cm⁻¹ (Raman scattering)."], "structure": {"cell": {"a": 5.316}, "sites": [["Zn", "4a", 0, 0, 0], ["Se", "4b", 0.5, 0.5, 0.5]], "relaxed_in": "r²SCAN", "starting_structure": "a calculated one from the Materials Cloud three-dimensional crystals database, as copied in the data set Massive Atomic Diversity"}, "ground_state": {"method": "r²SCAN", "program": "our DFT code", "energy_above_hull_meV_per_atom": 319, "magnetic_order": "none"}, "notes_on_the_results": {"notes": ["The imaginary modes weren't calculated again with more k-points, although too few can make one where the bands are steep.", "There are imaginary modes at 3 of the 8 wavevectors that were calculated. The lowest calculated mode is 78i cm⁻¹ at L. It has 100% of its kinetic energy on Se, and moves the atoms mostly across the wavevector. Se moves furthest. So the crystal, as calculated, would distort at 0 K, unless zero-point motion prevents it. Heat can make such a structure stable, which harmonic phonons can't show.", "The sums over the modes don't count as values, since they need every mode to be real. With every imaginary mode, which is 6.8% of all, taken as a real one of the same size, the sums over the zone give a mean frequency of 102 cm⁻¹, a zero-point energy of 19.0 meV per atom, and at 298 K an entropy of 45.5 and a heat capacity of 24.4 J/(K·mol of atoms).", "The remaining notes are on the crystal's structure and ground state.", "The crystal lies 319 meV per atom above another structure of this formula, a measured one (COD 9008857) in space group F-43m."]}, "run_times": {"this_property": ["Our DFT code, r²SCAN single point (2 atoms, 20×20×20 k-mesh): 10 s on 4 vCPUs (AMD EPYC).", "Our DFT code, r²SCAN single point, 11 runs: from 19 s (2 atoms, 20×20×20 k-mesh) to 78 s (8 atoms, 2,000 k-points) on 16 vCPUs (AMD EPYC), summing to 9.1 min.", "phonopy, phonon spectrum and thermal properties from given force constants (2 atoms): 2 s on 4 vCPUs (AMD EPYC).", "phonopy, phonon density of states from given force constants (2 atoms): 3 s on 4 vCPUs (AMD EPYC).", "phonopy, phonon dispersion from given force constants (2 atoms): 2 s on 4 vCPUs (AMD EPYC).", "Together these used 2.4 vCPU-hours."]}}